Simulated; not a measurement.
{"property": "core-level binding energies and their shifts (XPS)", "surface": "bare GaAs(110)", "species": "MoO2Cl2 (dichlorodioxomolybdenum), adsorbed whole. Its Mo is bonded to 1 As of the surface; 2 of its O are each bonded to 1 Ga of the surface.", "structure_from": "r²SCAN+rVV10 in our DFT code relaxed it, after a search with a learned potential. It's the lowest structure found in which the adsorbate stays whole, and its reactions, which may lead lower, weren't searched for. In that functional it lies at -1.44 eV from the clean slab and the free adsorbate.", "series": ["Core levels after adsorption of compounds of Mo on bare GaAs(110), changing the ligands", "Core levels after adsorption of MoO2Cl2 on the bare (110) faces of zinc-blende semiconductors, changing the compound"], "slab": "The slab was cut from the bulk crystal, with 5 atomic layers and a bare, relaxed back. The lowest 2 are held. Here its cell has 30 Ga, 30 As, Mo, 2 O and 2 Cl in all, on 1.35 nm², which makes 0.74 of the added species per nm².", "definition": "A binding energy is the energy that takes one electron out of that atom's core shell, with the other electrons relaxed and the nuclei held, as in the main line of an X-ray photoelectron spectrum (XPS). It counts from the clean face's vacuum level, with the substrate's own lines held where they are on the clean face, as spectra are aligned in practice. A measured spectrum counts from the sample's Fermi level, and so lies several eV lower, so it's the distances between the lines here, the substrate's included, that compare with one. A shift is this line less the other, so that a positive one is a higher binding energy. Its initial-state part is the change in the depth of the shell's Kohn–Sham level without a hole, and its final-state part is the rest, which is negative where the hole is better screened. Satellites, multiplets and vibrations are left out.", "method": "Plane-wave PAW DFT in VASP 6.6.1, in r²SCAN, HSE06 and PBEsol, all on that one structure, with a cutoff of 450 eV, real-space projectors, Gaussian smearing of 0.05 eV, a shifted 2×2 mesh, and the Coulomb kernel cut off across the vacuum. The PAW files are Ga_d, As_GW, Mo_sv, O and Cl_GW. Each energy is the difference of two self-consistent total energies, with and without the hole (ΔSCF). The hole is spherical and has no spin, and the rest of the core is frozen. The runs have no spin. The electron leaves the slab. Our own classical correction turns the thin slab, with a hole in every cell, into a thick solid with one hole. It treats the hole as a charge in a layered dielectric (after Komsa and Pasquarello, Phys. Rev. Lett. 110, 095505, 2013), whose permittivity is the slab's own answer to a field in r²SCAN. With a hole the bands' fillings are held, with few or no empty bands, so VASP's warnings of too few bands and of their order are expected. The energy is minimised until a step gains under 3 meV, or for at most 16 steps (twice, if those still gain over 30), in PBEsol from the ground state's orbitals, and then in each other functional from the last one's. That aims at the state which grows out of the ground state, though where the hole pulls an empty level down, electrons can drift into it. HSE06 took one point of that mesh, plus r²SCAN's change from there to the whole mesh. Charges are Bader's, from critic2, and count the hole's own. They're only a rough guide to a shift, since a hole makes its atom's basin swell, and the border between two atoms of one element moves easily. So a species' gain of Bader electrons overstates what the hole draws from the slab, most of all where its atom is bonded to the surface. A bond here is a distance within about 0.4 Å of the sum of two covalent radii.", "scale": "", "known_errors": "Our lab check was on bare and ended faces of Si, Ge, diamond and SiC, small organic molecules on Si and Ge, and bare III–V faces. r²SCAN missed 31 measured shifts between two lines of one element in one sample by 0.12 eV on average, or 25% of their mean size (HSE06 by 0.12 eV and PBEsol by 0.14 eV), and by 0.6 at most, and had the right sign in 24 of the 25 of 0.2 eV or more. It missed 6 distances between lines of unlike elements by 0.17 eV on average, or 0.06% (HSE06 by 0.16 eV and PBEsol by 0.24 eV), and by 0.3 at most. In a change of those from one species or surface to another it missed by 0.23 eV, or 25% of the changes' mean size. That met our own marks. It had no case like this one, with such a species on this sort of substrate, so these values' errors may be larger. A transition metal's own line in a compound is less sure: r²SCAN missed 6 measured shifts of Ti, Cr, Fe and Co between gases by 0.45 eV on average, or 18% (HSE06 by 0.30 eV). The scale of Mo, Ga and As is set in a metallic crystal, and carries over to other materials less well. On such scales r²SCAN's binding energies of gases were off from measurements by -0.1 to +0.1 eV for Sn, -1.2 to -0.3 eV for Ti, -1.1 to -0.3 eV for Cr, +0.3 to +0.4 eV for Fe and +0.2 to +0.9 eV for Co (at most 0.3%), and no other element was tested. A distance between such a line and another element's has that error too, and shifts between like compounds should be surer. On the molecules by which we chose the PAW files, r²SCAN's shifts differed on average from those of all-electron PySCF, whose whole core relaxes, by 0.17 eV for Mo (3%; 4 molecules; 0.04 eV in the final-state part alone), 0.03 eV for O (2%; 8 molecules; 0.05 eV in the final-state part alone), 0.09 eV for Cl (3%; 7 molecules; 0.03 eV in the final-state part alone), 0.04 eV for Ga (2%; 4 molecules; 0.29 eV in the final-state part alone) and 0.07 eV for As (3%; 3 molecules; 0.03 eV in the final-state part alone). In tests on a few insulators and semiconductors, a line moved by 0.03 eV on average and 0.16 at most with the holes twice as far apart, at the same coverage (21 holes, in PBEsol); by 0.03 eV on average and 0.10 at most with a thicker slab (9 holes, in PBEsol); by 0.01 eV on average and 0.08 at most with a finer k-mesh (15 holes, in PBEsol); by 0.03 eV on average and 0.13 at most with a cutoff of 600 eV and exact projectors (9 holes, in r²SCAN). Between our thin slabs of one compound, the distance of the substrate's own lines from each other varies by up to about 0.4 eV (0.7 in SrTiO₃). No shift of a surface species from a free molecule was checked against measurements, and such a one also has the error of the face's vacuum level. The lines are for this coverage, and include the field of the species in the other cells. In three PBEsol tests outside metals, a quarter of the coverage moved a line by 0.14 to 0.37 eV, or 14 to 27% of the species' change to the vacuum level. A line also depends on its structure: bonds 0.02 Å shorter moved one molecule's Hf 4f by 0.22 eV.", "substrate": {"about": "Its own lines are of a hole on one atom near the clean slab's middle, which is only 4 Å under its outermost atoms, moved by their initial-state shifts to the mean of that element's atoms there.", "binding_energy_eV": {"Ga 2p3/2": {"r²SCAN": 1121.82, "HSE06": 1121.84, "PBEsol": 1121.66}, "As 3d5/2": {"r²SCAN": 45.7, "HSE06": 45.74, "PBEsol": 45.76}}, "electronic_permittivity_in_the_slab's_middle_in_r²SCAN": 12.3, "change_of_the_vacuum_level_from_the_clean_face's_in_r²SCAN_eV": 0.39}, "lines": [{"line": "Mo 3d5/2", "atom": "Mo1", "which_is": "Mo in MoO2Cl2, bonded to 2 O and 2 Cl, and to As of the surface", "atoms_like_it_with_itself": 1, "bond_lengths_ang": {"O": [1.73, 1.73], "Cl": [2.28, 2.35], "surface As": [2.74]}, "height_over_the_clean_face's_outermost_heavy_atom_ang": 1.6, "doubt": "Its energy was slow to settle, probably as electrons drifted into a level that the hole pulls down. So every functional's value may include some or all of that transfer, and a measured line may be split, or lie higher. The functionals differ by over 1 eV, which is far more than usual.", "binding_energy_eV": {"r²SCAN": 236.14, "HSE06": 236.83, "PBEsol": 235.67}, "shifts": [{"from": "free MoO2Cl2's Mo bonded to 2 O and 2 Cl", "eV": {"r²SCAN": -3.47, "HSE06": -3.45, "PBEsol": -3.47}, "initial-state_part_in_r²SCAN_eV": 0.11, "final-state_part_in_r²SCAN_eV": -3.58}], "in_r²SCAN": {"bader_charge_without_and_with_the_hole_e": [2.31, 1.88], "species'_gain_of_bader_electrons_with_the_hole": 0.88, "correction_for_the_hole's_images_already_included_eV": 2.1}}, {"line": "O 1s", "atom": "O2", "which_is": "O in MoO2Cl2, bonded to Mo, and to Ga of the surface", "atoms_like_it_with_itself": 2, "bond_lengths_ang": {"Mo": [1.73], "surface Ga": [2.14]}, "height_over_the_clean_face's_outermost_heavy_atom_ang": 0.9, "doubt": "Its energy was slow to settle, probably as electrons drifted into a level that the hole pulls down. So every functional's value may include some or all of that transfer, and a measured line may be split, or lie higher. ", "binding_energy_eV": {"r²SCAN": 536.03, "HSE06": 536.12, "PBEsol": 536.07}, "shifts": [{"from": "free MoO2Cl2's O bonded to Mo", "eV": {"r²SCAN": -2.36, "HSE06": -2.32, "PBEsol": -2.39}, "initial-state_part_in_r²SCAN_eV": 0.25, "final-state_part_in_r²SCAN_eV": -2.61}], "in_r²SCAN": {"bader_charge_without_and_with_the_hole_e": [-0.92, -0.66], "species'_gain_of_bader_electrons_with_the_hole": 0.54, "correction_for_the_hole's_images_already_included_eV": 2.21}}, {"line": "Cl 2p3/2", "atom": "Cl3", "which_is": "Cl in MoO2Cl2, bonded to Mo", "atoms_like_it_with_itself": 2, "bond_lengths_ang": {"Mo": [2.35]}, "height_over_the_clean_face's_outermost_heavy_atom_ang": 2.9, "doubt": "Its energy was slow to settle, probably as electrons drifted into a level that the hole pulls down. So every functional's value may include some or all of that transfer, and a measured line may be split, or lie higher. ", "binding_energy_eV": {"r²SCAN": 203.3, "HSE06": 203.38, "PBEsol": 203.27}, "shifts": [{"from": "free MoO2Cl2's Cl bonded to Mo", "eV": {"r²SCAN": -3.25, "HSE06": -3.21, "PBEsol": -3.29}, "initial-state_part_in_r²SCAN_eV": -1.16, "final-state_part_in_r²SCAN_eV": -2.09}], "in_r²SCAN": {"bader_charge_without_and_with_the_hole_e": [-0.54, 0.07], "species'_gain_of_bader_electrons_with_the_hole": 0.41, "range_of_the_like_atoms'_initial-state_shifts_from_this_one_eV": [0.0, 0.31], "correction_for_the_hole's_images_already_included_eV": 2.47}}, {"line": "Ga 2p3/2", "atom": "Ga4", "which_is": "surface Ga bonded to 3 As, and to O of the species", "atoms_like_it_with_itself": 2, "bond_lengths_ang": {"As": [2.43, 2.43, 2.46], "species O": [2.14]}, "height_over_the_clean_face's_outermost_heavy_atom_ang": -0.5, "binding_energy_eV": {"r²SCAN": 1121.93, "HSE06": 1121.96, "PBEsol": 1121.75}, "shifts": [{"from": "the substrate's own line", "eV": {"r²SCAN": 0.11, "HSE06": 0.12, "PBEsol": 0.09}, "initial-state_part_in_r²SCAN_eV": -0.19, "final-state_part_in_r²SCAN_eV": 0.3}], "in_r²SCAN": {"bader_charge_without_and_with_the_hole_e": [0.84, 0.81], "correction_for_the_hole's_images_already_included_eV": 2.14}}, {"line": "As 3d5/2", "atom": "As5", "which_is": "surface As bonded to 3 Ga, and to Mo of the species", "atoms_like_it_with_itself": 1, "bond_lengths_ang": {"Ga": [2.45, 2.45, 2.47], "species Mo": [2.74]}, "height_over_the_clean_face's_outermost_heavy_atom_ang": -0.3, "binding_energy_eV": {"r²SCAN": 45.97, "HSE06": 46.09, "PBEsol": 46.0}, "shifts": [{"from": "the substrate's own line", "eV": {"r²SCAN": 0.27, "HSE06": 0.35, "PBEsol": 0.24}, "initial-state_part_in_r²SCAN_eV": 0.28, "final-state_part_in_r²SCAN_eV": -0.01}], "in_r²SCAN": {"bader_charge_without_and_with_the_hole_e": [-0.67, -0.75], "correction_for_the_hole's_images_already_included_eV": 2.19}}], "agreement_of_the_functionals": {"shifts_whose_sign_they_agree_on": 4, "shifts_whose_sign_they_disagree_on": 0, "other_shifts_within_0.1_eV_of_zero_in_one_or_more": 1, "their_mean_span": "0.06 eV, or 3% of the shifts' mean size"}, "clean_face's_top_atoms'_binding_energies_in_r²SCAN_eV": ["As bonded to 3 Ga, 0.0 Å deep: 45.49", "Ga bonded to 3 As, 0.7 Å deep: 1122.11"], "structure": {"about": "In Å, with z along the outward normal. The atoms with lines are numbered, and the rest of the species and the slab's nearest atoms follow.", "cell_ang": [[11.98, 0.0, 0.0], [0.0, 11.295, 0.0], [0.0, 0.0, 23.0]], "atoms": ["Mo1 0.00 0.00 0.00", "O2 -1.41 0.69 -0.72", "Cl3 0.01 -1.94 1.32", "Ga4 -1.93 2.27 -2.07", "As5 0.00 -2.01 -1.86", "O 1.41 0.69 -0.72", "Cl -0.01 1.12 1.99", "Ga 1.92 2.27 -2.07", "As -2.01 0.67 -3.90", "As 0.00 3.67 -1.60", "Ga 2.12 -3.18 -2.25", "Ga -2.12 -3.18 -2.25", "As -3.96 3.56 -1.54", "Ga 0.00 -0.70 -3.95", "As 2.00 0.67 -3.90"]}, "run_times": ["the ground state of a slab in VASP, in PBEsol and then r²SCAN, with its answer to a field (65 atoms): 810 s on 16 vCPUs (Intel Xeon).", "the ground state of a slab in VASP, in PBEsol and then r²SCAN and then HSE06 (65 atoms): 1,615 s on 16 vCPUs (AMD EPYC).", "a core hole of a slab in VASP, in PBEsol and then r²SCAN, 5 runs (65 atoms): 442 to 721 s each on 16 vCPUs (AMD EPYC, Intel Xeon).", "a core hole of a slab in VASP, in PBEsol and then r²SCAN and then HSE06, 5 runs (65 atoms): 869 to 1,636 s each on 16 vCPUs (AMD EPYC, Intel Xeon).", "a core hole of a slab in VASP, in r²SCAN (65 atoms): 399 s on 16 vCPUs (AMD EPYC).", "a core hole of a slab in VASP, in r²SCAN and then HSE06 (65 atoms): 1,345 s on 16 vCPUs (AMD EPYC)."]}